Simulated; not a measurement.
{"material": "amorphous SiO₂/largely crystalline HfO₂ with an oxide layer of 75% Ti and 25% Y", "family": "dipole layers between amorphous silica and largely crystalline hafnia", "design": {"dopant": "Ti", "codopant": "Y", "share": 25}, "added_cations_1e14_per_cm2": {"Ti": 5.44, "Y": 1.81}, "method": "Learned potentials made this structure. NEP89 quenched the two films, and PET-MAD relaxed them, and then, with every mass set to 25 u, melted the middle of the stack at 5000 K, held it at 3200 K for 4.5 ps, cooled it to 1400 K in 9 ps and then to 100 K, and relaxed it. r²SCAN at 500 eV (PAW, Γ point, dipole correction) then relaxed it for up to 12 steps, towards 0.12 eV/Å. Atoms tagged 0 stayed where the potentials put them, and those tagged 2 moved as one body. The undoped stacks' and crystalline oxides' values were calculated beforehand in the DFT code, with the same PAW files. A threshold shift is the vacuum step of a blank, which is the same stack with a layer of HfO₂, less this stack's.", "check_against_measurements": "This method missed its check: for six elements, differences between mean shifts were 0.32 V off, where 0.25 was allowed and predicting no change gives 0.44. That supports a large change's direction, and not its size. The other quantities are unchecked. Measured with Ti alone, in other stacks: about +0.25 V for 1 nm of its oxide (Maeng et al., Applied Physics Letters 96, 082905, 2010). Measured with Y alone, in other stacks: −0.14 V for 0.1 nm of its oxide, and −0.22 V for 0.7 nm (Zheng et al., IEEE Transactions on Electron Devices, 2022).", "limits": "There is no silicon channel, gate metal or fixed charge, and the layer was put at the interface by hand. The potentials have no explicit long-range electrostatics. PET-MAD's energies favour large dipoles more than r²SCAN's do, so it probably exaggerates differences between layers. The slab's free faces can set its gap. The melt's height is fixed by an assumed volume for each oxide, which the added thickness mostly repeats.", "note": "This is one small glass. Its step scatters from glass to glass by 0.6 to 1.2 V, depending on the layer, so only the mean of many is a prediction. A state's shares are as the DFT code divides it among the atoms, and another division would give other shares.", "zero_of_the_shifts": "The blank only adds HfO₂ to HfO₂, which should shift nothing, yet its vacuum step lies 0.26 ± 0.05 V from that of the stack with no layer, for an unknown cause. So the zero of these shifts is unsure by about that much, and those from the blank were mostly more negative than the measured ones. This layer's mean shift is negative from the blank and positive from the stack with no layer, so the calculation doesn't show which way it moves a threshold.", "threshold_shift_of_all_cells_V": {"mean": -0.105, "standard_error": 0.063, "cells": 127, "mean_from_the_stack_with_no_layer": 0.158}, "r2SCAN": {"vacuum_step_hafnia_less_silica_eV": -1.274, "slab_gap_eV": 3.056, "highest_filled_state_shares": {"Si": 0.0, "O": 0.94, "Hf": 0.05, "Y": 0.01, "Ti": 0.0}, "lowest_empty_state_shares": {"Si": 0.02, "O": 0.22, "Hf": 0.0, "Y": 0.01, "Ti": 0.75}, "threshold_shift_V": -0.818, "largest_force_left_eV_per_angstrom": 0.073, "dopants": {"Ti": {"effective_coordination_number": 4.27, "oxygen_bond_angstrom": 1.871, "share_of_its_oxygens_on_Si": 0.61, "share_of_its_oxygens_on_Hf": 0.26}, "Y": {"effective_coordination_number": 4.62, "oxygen_bond_angstrom": 2.25, "share_of_its_oxygens_on_Si": 0.1, "share_of_its_oxygens_on_Hf": 0.6}}, "Si_O_Si_bridges": 40, "oxygens_on_one_Si": 16, "O_O_bonds": 0}, "structure_from_the_learned_potentials": {"cell_angstrom": [10.5, 10.5, 29.0], "elements": "Si O Si Si Si O O O O Si O O Si O O O O O Si O O Si O O Si Si O Si O Si O O O O Si O O Si O Si O O O Si Si O Si Si Si O Si O O O Si O O O O O O O O Si O O O O O Si O O O Hf Hf Hf Hf Hf Hf O Hf O Hf O O O O O Hf Hf O O O O Hf O O O Hf O O O O O Hf O O O O Hf Hf Hf Hf O O O O O O O O Hf O Hf O O O Hf O O O O Hf O O O O Hf O Hf O O Hf O Y O Ti O O O Ti O O O O O O Ti O O Ti O Y O Ti Ti O", "tags": "11110110001110111110001100100110001001000111100100111100011001000011011112122121111121212221122221111212121121221211221111211221112211222222122211111111111111111111111", "positions_angstrom": [[8.394, 8.35, 11.626], [8.836, 9.866, 11.746], [4.834, 7.505, 13.688], [2.164, 7.063, 9.531], [8.864, 7.868, 6.452], [7.576, 1.598, 12.273], [3.907, 8.347, 12.695], [5.533, 2.681, 6.789], [7.373, 4.471, 6.149], [2.384, 2.802, 9.004], [2.105, 10.229, 12.266], [9.402, 4.318, 10.37], [4.973, 4.869, 11.863], [10.433, 10.126, 8.68], [4.087, 9.846, 10.458], [8.884, 1.266, 9.942], [9.348, 7.559, 10.513], [3.206, 1.683, 9.793], [8.037, 7.396, 9.499], [9.747, 3.645, 5.5], [7.304, 3.575, 8.593], [9.928, 2.061, 5.88], [5.314, 6.081, 12.958], [1.266, 5.764, 9.95], [4.35, 5.27, 8.909], [6.373, 3.944, 7.299], [2.216, 8.034, 10.808], [0.784, 9.171, 7.668], [3.167, 4.187, 8.79], [0.688, 3.253, 16.077], [0.74, 4.33, 12.157], [6.188, 0.344, 5.77], [8.029, 0.079, 7.616], [1.421, 7.861, 8.353], [0.512, 4.458, 10.568], [2.064, 2.247, 7.541], [4.922, 0.519, 8.123], [6.02, 2.087, 12.176], [10.311, 8.581, 6.531], [8.949, 4.845, 6.282], [3.718, 6.763, 8.988], [8.292, 7.799, 13.138], [5.95, 8.599, 14.146], [8.458, 4.59, 9.109], [4.505, 0.733, 9.727], [1.906, 10.106, 6.984], [2.13, 1.106, 6.408], [8.874, 0.947, 11.544], [5.07, 1.144, 6.623], [5.334, 5.141, 7.64], [3.1, 9.147, 11.552], [4.237, 7.072, 15.162], [5.568, 1.495, 10.714], [7.57, 5.875, 9.471], [7.746, 10.481, 6.01], [3.649, 1.097, 5.824], [9.071, 6.394, 5.776], [5.163, 5.157, 10.305], [6.076, 3.743, 12.266], [9.815, 1.931, 7.509], [0.899, 1.515, 5.409], [3.481, 4.273, 12.037], [9.45, 4.824, 7.839], [9.256, 0.728, 8.448], [8.181, 7.773, 7.936], [7.981, 8.925, 5.57], [2.268, 6.104, 13.595], [7.865, 10.361, 14.872], [8.751, 1.072, 5.293], [0.497, 8.753, 15.905], [7.091, 8.238, 10.564], [1.066, 3.122, 9.844], [3.967, 8.487, 17.748], [7.144, 9.105, 23.278], [5.385, 6.846, 17.707], [8.894, 6.52, 22.179], [5.392, 1.269, 22.177], [3.458, 4.897, 19.557], [5.392, 6.518, 22.18], [9.449, 8.147, 15.902], [7.39, 5.011, 19.527], [10.488, 3.662, 17.524], [5.576, 1.882, 18.171], [0.167, 6.638, 18.107], [1.891, 10.4, 23.648], [8.188, 5.516, 17.792], [0.147, 5.112, 21.7], [1.913, 6.296, 20.0], [0.143, 9.107, 23.279], [1.892, 6.519, 22.184], [0.139, 10.361, 21.695], [2.011, 0.934, 20.084], [9.135, 3.821, 19.879], [3.641, 10.356, 21.693], [0.143, 3.855, 23.281], [7.144, 2.382, 21.889], [1.89, 2.705, 23.704], [5.363, 5.75, 19.64], [8.699, 7.412, 17.803], [1.922, 8.939, 19.665], [8.953, 6.339, 20.106], [8.894, 7.956, 23.706], [3.615, 4.211, 14.768], [5.392, 10.397, 23.65], [6.951, 9.613, 19.662], [0.144, 7.638, 21.889], [3.678, 0.701, 18.009], [7.609, 3.06, 14.636], [8.891, 10.398, 23.654], [3.74, 9.971, 19.647], [8.894, 1.27, 22.178], [3.643, 9.105, 23.277], [0.165, 10.152, 19.493], [1.892, 7.959, 23.707], [5.394, 0.943, 20.056], [0.762, 9.243, 17.452], [7.145, 10.355, 21.693], [3.642, 7.631, 21.892], [3.289, 5.98, 17.799], [5.233, 8.813, 20.187], [1.613, 7.508, 15.958], [2.197, 2.116, 18.427], [0.142, 2.389, 21.886], [9.036, 2.342, 18.549], [6.929, 7.637, 18.849], [7.144, 7.632, 21.89], [8.89, 5.147, 23.65], [1.976, 7.582, 18.161], [8.867, 0.935, 20.004], [6.293, 10.404, 17.91], [5.393, 2.705, 23.703], [3.639, 5.104, 21.697], [0.115, 5.138, 19.49], [6.942, 3.125, 18.934], [7.14, 5.106, 21.695], [3.642, 2.382, 21.89], [5.391, 5.146, 23.653], [3.641, 3.854, 23.28], [8.894, 2.706, 23.706], [1.89, 1.271, 22.175], [6.915, 7.918, 16.4], [5.393, 7.956, 23.704], [7.143, 3.853, 23.278], [1.892, 5.148, 23.66], [5.017, 9.717, 16.193], [0.257, 1.226, 18.274], [8.432, 1.686, 15.25], [5.744, 5.205, 16.813], [1.102, 4.556, 15.205], [5.106, 2.165, 16.143], [2.137, 4.168, 13.274], [4.033, 3.167, 18.729], [10.204, 1.313, 12.433], [1.708, 3.769, 19.559], [9.008, 9.027, 19.114], [7.948, 1.761, 16.988], [5.034, 1.788, 13.44], [1.09, 0.652, 13.426], [0.63, 9.846, 14.716], [10.242, 2.17, 15.288], [3.697, 1.898, 14.869], [2.113, 2.216, 13.683], [5.81, 4.15, 15.038], [3.438, 0.2, 15.084], [7.771, 8.591, 14.778], [2.62, 5.946, 15.249], [2.11, 2.462, 16.41]]}, "structure_after_r2SCAN": {"cell_angstrom": [10.5, 10.5, 29.0], "elements": "Si O Si Si Si O O O O Si O O Si O O O O O Si O O Si O O Si Si O Si O Si O O O O Si O O Si O Si O O O Si Si O Si Si Si O Si O O O Si O O O O O O O O Si O O O O O Si O O O Hf Hf Hf Hf Hf Hf O Hf O Hf O O O O O Hf Hf O O O O Hf O O O Hf O O O O O Hf O O O O Hf Hf Hf Hf O O O O O O O O Hf O Hf O O O Hf O O O O Hf O O O O Hf O Hf O O Hf O Y O Ti O O O Ti O O O O O O Ti O O Ti O Y O Ti Ti O", "tags": "11110110001110111110001100100110001001000111100100111100011001000011011112122121111121212221122221111212121121221211221111211221112211222222122211111111111111111111111", "positions_angstrom": [[8.659, 8.31, 11.544], [9.159, 9.81, 11.664], [5.143, 7.522, 13.493], [2.176, 7.073, 9.528], [8.864, 7.868, 6.452], [7.657, 1.43, 12.178], [4.075, 8.358, 12.636], [5.533, 2.681, 6.789], [7.373, 4.471, 6.149], [2.384, 2.802, 9.004], [2.234, 10.255, 12.189], [9.425, 4.322, 10.377], [5.163, 4.838, 11.767], [10.433, 10.126, 8.68], [4.192, 9.854, 10.433], [8.941, 1.287, 9.931], [9.507, 7.507, 10.37], [3.216, 1.682, 9.795], [8.11, 7.377, 9.483], [9.747, 3.645, 5.5], [7.304, 3.575, 8.593], [9.928, 2.061, 5.88], [5.562, 6.099, 12.753], [1.286, 5.77, 9.931], [4.35, 5.27, 8.909], [6.373, 3.944, 7.299], [2.288, 8.04, 10.807], [0.784, 9.171, 7.668], [3.167, 4.187, 8.79], [1.076, 3.168, 15.871], [0.846, 4.36, 12.133], [6.188, 0.344, 5.77], [8.029, 0.079, 7.616], [1.421, 7.861, 8.353], [0.536, 4.469, 10.555], [2.064, 2.247, 7.541], [4.922, 0.519, 8.123], [6.177, 2.06, 12.008], [10.311, 8.581, 6.531], [8.949, 4.845, 6.282], [3.718, 6.763, 8.988], [8.636, 7.665, 13.014], [6.284, 8.613, 13.873], [8.47, 4.577, 9.115], [4.531, 0.755, 9.699], [1.906, 10.106, 6.984], [2.13, 1.106, 6.408], [9.023, 0.894, 11.507], [5.07, 1.144, 6.623], [5.334, 5.141, 7.64], [3.215, 9.141, 11.519], [4.65, 7.068, 15.006], [5.662, 1.558, 10.552], [7.604, 5.874, 9.488], [7.746, 10.481, 6.01], [3.649, 1.097, 5.824], [9.071, 6.394, 5.776], [5.269, 5.138, 10.216], [6.3, 3.718, 12.143], [9.815, 1.931, 7.509], [0.899, 1.515, 5.409], [3.693, 4.201, 11.949], [9.45, 4.824, 7.839], [9.256, 0.728, 8.448], [8.181, 7.773, 7.936], [7.981, 8.925, 5.57], [2.634, 6.058, 13.46], [8.232, 10.271, 14.681], [8.751, 1.072, 5.293], [0.882, 8.659, 15.684], [7.273, 8.258, 10.597], [1.065, 3.12, 9.837], [4.367, 8.366, 17.506], [7.642, 8.899, 22.93], [5.826, 6.752, 17.383], [9.392, 6.315, 21.831], [5.89, 1.063, 21.828], [3.95, 4.739, 19.206], [5.89, 6.312, 21.832], [9.848, 8.031, 15.675], [7.829, 4.885, 19.175], [10.879, 3.576, 17.295], [6.098, 1.712, 17.862], [0.654, 6.456, 17.788], [2.389, 10.194, 23.299], [8.728, 5.301, 17.456], [0.645, 4.906, 21.352], [2.399, 6.117, 19.66], [0.641, 8.902, 22.931], [2.39, 6.313, 21.835], [0.637, 10.156, 21.346], [2.51, 0.738, 19.75], [9.577, 3.658, 19.608], [4.139, 10.151, 21.344], [0.641, 3.649, 22.932], [7.642, 2.176, 21.54], [2.388, 2.5, 23.356], [5.808, 5.623, 19.352], [9.215, 7.195, 17.543], [2.386, 8.771, 19.396], [9.444, 6.176, 19.747], [9.392, 7.75, 23.358], [3.988, 4.192, 14.646], [5.89, 10.192, 23.301], [7.438, 9.418, 19.325], [0.642, 7.432, 21.54], [4.172, 0.526, 17.673], [8.009, 2.934, 14.383], [9.389, 10.192, 23.305], [4.231, 9.766, 19.31], [9.392, 1.064, 21.83], [4.141, 8.899, 22.929], [0.628, 10.003, 19.159], [2.39, 7.753, 23.359], [5.892, 0.744, 19.71], [1.17, 9.126, 17.233], [7.643, 10.149, 21.345], [4.14, 7.425, 21.543], [3.724, 5.834, 17.435], [5.728, 8.607, 19.837], [2.029, 7.463, 15.702], [2.716, 1.944, 18.164], [0.64, 2.184, 21.538], [9.476, 2.207, 18.278], [7.424, 7.394, 18.529], [7.642, 7.426, 21.541], [9.388, 4.942, 23.302], [2.421, 7.441, 17.898], [9.327, 0.749, 19.666], [6.747, 10.202, 17.575], [5.891, 2.5, 23.355], [4.137, 4.899, 21.349], [0.582, 4.93, 19.153], [7.391, 2.988, 18.674], [7.638, 4.9, 21.347], [4.14, 2.176, 21.541], [5.889, 4.941, 23.305], [4.139, 3.648, 22.932], [9.392, 2.5, 23.358], [2.388, 1.065, 21.827], [7.25, 7.763, 16.095], [5.891, 7.751, 23.355], [7.641, 3.648, 22.93], [2.39, 4.943, 23.311], [5.309, 9.657, 15.928], [0.73, 1.131, 17.994], [8.824, 1.566, 15.008], [6.229, 5.066, 16.598], [1.462, 4.484, 15.012], [5.489, 2.041, 15.879], [2.312, 4.164, 13.148], [4.539, 2.994, 18.433], [10.295, 1.364, 12.424], [2.203, 3.6, 19.23], [9.473, 8.845, 18.825], [8.304, 1.651, 16.741], [5.199, 1.758, 13.25], [1.26, 0.71, 13.354], [0.911, 9.829, 14.572], [10.65, 2.059, 15.096], [3.963, 1.844, 14.699], [2.367, 2.222, 13.522], [6.204, 3.99, 14.826], [3.689, 0.151, 14.882], [8.114, 8.495, 14.607], [3.095, 5.861, 15.097], [2.511, 2.403, 16.18]]}, "run_times": ["melt and quench of 2 cells with the learned potential PET-MAD, 64 runs (167 atoms): 3,027 to 7,310 s each on 4 vCPUs (AMD EPYC, Intel Xeon).", "r²SCAN relaxation, 128 runs (167 atoms): 113 to 884 s each on 16 vCPUs (AMD EPYC, Intel Xeon).", "HSE06 single point, 4 runs (167 atoms): 478 to 940 s each on 16 vCPUs (AMD EPYC, Intel Xeon)."]}